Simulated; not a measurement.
{"material": "Tl(0001) on Sn-ended SrSnO₃(010) (orthorhombic perovskite structure)", "family": "metal films on oxides and halides", "design": {"metal": "Tl(0001)", "substrate": "SrSnO3(010):Sn"}, "interface": "Tl(0001) on Sn-ended SrSnO₃(010) (orthorhombic perovskite structure)", "metal_structure": "hcp", "model": "A clean film on a clean face, at 0 K. It is strained to a common cell with at least six of its atoms to a layer, and never to a smaller one or a multiple of that, even where the two lattices match, so it usually meets the face at many different sites. The work of adhesion is the work to part them, or twice the metal's surface energy if that is less. The contact angle follows from it by the Young–Dupré equation.", "method": "r²SCAN+rVV10 with PAW at 450 eV, in the DFT code. The learned potential PET-MAD searched for the face's reconstruction and the film's placing, and DFT relaxed the lowest that it found, with the ceramic's lower half held and the film's outer layers rigid. There is no dipole correction. Each material's crystal and surface energy, and an insulator's band edges, were calculated once beforehand, and aren't among this design's timed runs.", "check_against_measurements": {"summary": "The work of adhesion was compared with published wetting, mostly read at second hand (Harding 1970, Ogino 1973, Li 1992, Gladkikh 2015, and others). Nearly all is of liquid drops, whose works were divided by 0.78, the median ratio of the liquids' measured tensions to the calculated surface energies. On 46 pairs, changes were 0.73 J/m² off, against 0.84 for predicting none, but changes of substrate alone were no better than predicting none, and Fe, Co and Ni on silica came out about 1 J/m² too low. So the least change is supported only for a change of metal. A single contact angle, fitted to all pairs, does better, at 0.60. Pairs that reacted in the laboratory were left out, though some are allowed here, such as Ti on MgO. The angle was not scored, and the height and the barrier are unchecked. Three pairs that were found later, on Y₂O₃ and BaTiO₃, were missed by 0.4 to 0.6 J/m², and leave those figures nearly as they are. Only 16 of the listed crystals were compared, so the rest are unchecked, as are films of Sb, Bi and compounds.", "properties": {"work of adhesion": {"bar": "missed, with an error in a change of 0.73 J/m² where at most 0.45 was allowed, and 73% of signs right where 80% were needed", "least_change_taken_as_resolved": "0.8 J/m²"}}, "failed": {"a work of adhesion's change between two substrates": "an error in a change of 0.68 J/m², against a bar of 0.45 and 0.60 for predicting no change"}}, "known_limit": "The work to part is the strained film's, while the metal's surface energy is the unstrained one. The contact angle, the cap on the work of adhesion and any interface energy therefore mix the two, and may be biased where the strain changes the film's area by over 5%, as it does in this cell. The size of that bias wasn't calculated.", "warnings": ["This face's ending names its highest atoms, or an ionic crystal's highest cation, which needn't make up its whole outer plane.", "A barrier below about 1 eV may be no barrier at all, since r²SCAN's Fermi level stops near its own conduction edge, which lies up to 0.8 eV below HSE06's."], "work_of_adhesion_J_per_m2": 0.94, "work_to_part_J_per_m2": 0.99, "work_to_part_before_sides_relax_J_per_m2": 1.22, "work_to_part_by_PET_MAD_J_per_m2": 0.76, "given_back_as_sides_relax_J_per_m2": {"film": 0.12, "ceramic": 0.12}, "contact_angle_degrees": 0, "metal_surface_energy_J_per_m2": 0.47, "ceramic_surface_energy_mean_of_both_faces_J_per_m2": 1.5, "first_layer_above_highest_ceramic_atom_angstrom": 2.24, "first_layer_to_nearest_ceramic_atom": {"Tl–Sr": {"least_angstrom": 4.17, "mean_angstrom": 4.9, "film_atoms": 10, "film_atoms_near_the_least": 4, "near_means_within_angstrom": 0.35}, "Tl–O": {"least_angstrom": 2.5, "mean_angstrom": 2.95, "film_atoms": 10, "film_atoms_near_the_least": 5, "near_means_within_angstrom": 0.35}, "Tl–Sn": {"least_angstrom": 3.07, "mean_angstrom": 3.24, "film_atoms": 10, "film_atoms_near_the_least": 8, "near_means_within_angstrom": 0.35}}, "in_the_top_angstrom_of_a_cell_of_the_bare_face": "4 O and 2 Sn", "area_angstrom2": 97.8, "film_principal_strains": [-0.0192, -0.0546], "angle_as_laid_between_film_shortest_in_plane_bond_and_face_shortest_repeat_degrees": 0.0, "k_mesh": [5, 2, 1], "electron_barrier_with_HSE06_edges_eV": 0.69, "ceramic_HSE06_gap_on_its_mesh_eV": 3.64, "barrier_range_over_the_middle_atoms_eV": 0.1, "barrier_definition": "The bulk's HSE06 conduction edge, lined up on the electrostatic potential at the slab's middle atoms, less the slab's r²SCAN+rVV10 Fermi level. The range is the span of those atoms' line-ups. That span is between single sites of a thin, relaxed slab, and isn't the mean's error. In 173 test designs the innermost atoms alone moved the mean by at most about 0.25 eV.", "bulk_HSE06_and_r2SCAN_edges_seconds_on_16_CPUs": 79, "crystals": ["SrSnO₃ is indexed in Pnma, with a = 5.713 Å, b = 8.066 Å, c = 5.703 Å, as DFT relaxed it. It started from the Crystallography Open Database's entry 9014162, which PET-MAD relaxed first."], "structure_relaxed_by_PET_MAD": {"cell_angstrom": [[0.0, 5.713, 0.0], [-17.11, 0.0, 0.0], [0.0, 0.0, 36.73]], "elements": ["Sr", "Sr", "Sr", "Sr", "Sr", "Sr", "O", "O", "O", "O", "O", "O", "O", "O", "O", "O", "O", "O", "Sn", "Sn", "Sn", "Sn", "Sn", "Sn", "O", "O", "O", "O", "O", "O", "Sr", "Sr", "Sr", "Sr", "Sr", "Sr", "O", "O", "O", "O", "O", "O", "O", "O", "O", "O", "O", "O", "Sn", "Sn", "Sn", "Sn", "Sn", "Sn", "O", "O", "O", "O", "O", "O", "Sr", "Sr", "Sr", "Sr", "Sr", "Sr", "O", "O", "O", "O", "O", "O", "O", "O", "O", "O", "O", "O", "Sn", "Sn", "Sn", "Sn", "Sn", "Sn", "O", "O", "O", "O", "O", "O", "Sr", "Sr", "Sr", "Sr", "Sr", "Sr", "O", "O", "O", "O", "O", "O", "O", "O", "O", "O", "O", "O", "Sn", "Sn", "Sn", "Sn", "Sn", "Sn", "O", "O", "O", "O", "O", "O", "Tl", "Tl", "Tl", "Tl", "Tl", "Tl", "Tl", "Tl", "Tl", "Tl", "Tl", "Tl", "Tl", "Tl", "Tl", "Tl", "Tl", "Tl", "Tl", "Tl", "Tl", "Tl", "Tl", "Tl", "Tl", "Tl", "Tl", "Tl", "Tl", "Tl", "Tl", "Tl", "Tl", "Tl", "Tl", "Tl", "Tl", "Tl", "Tl", "Tl"], "positions_angstrom": [[-8.466, 0.195, 5.661], [-2.762, 0.195, 5.661], [-14.169, 0.195, 5.661], [-11.498, 3.051, 5.661], [-5.795, 3.051, 5.661], [-0.092, 3.051, 5.661], [-8.262, 2.762, 5.5], [-2.559, 2.762, 5.5], [-13.966, 2.762, 5.5], [-5.998, 5.619, 5.5], [-0.295, 5.619, 5.5], [-11.702, 5.619, 5.5], [-9.72, 4.556, 7.308], [-4.016, 4.556, 7.308], [-15.423, 4.556, 7.308], [-10.244, 1.699, 7.308], [-4.541, 1.699, 7.308], [-15.948, 1.699, 7.308], [-8.565, 2.872, 7.51], [-2.862, 2.872, 7.51], [-14.268, 2.872, 7.51], [-11.398, 0.015, 7.51], [-5.695, 0.015, 7.51], [-17.102, 0.015, 7.51], [-7.375, 1.195, 7.791], [-1.671, 1.195, 7.791], [-13.078, 1.195, 7.791], [-6.886, 4.052, 7.792], [-1.183, 4.052, 7.792], [-12.589, 4.052, 7.792], [-8.532, 5.556, 9.565], [-2.829, 5.556, 9.565], [-14.235, 5.556, 9.565], [-5.727, 2.699, 9.565], [-0.024, 2.699, 9.565], [-11.43, 2.699, 9.565], [-8.915, 2.936, 9.552], [-3.212, 2.936, 9.552], [-14.618, 2.936, 9.552], [-11.048, 0.08, 9.552], [-5.344, 0.08, 9.552], [-16.751, 0.08, 9.552], [-6.934, 4.092, 11.308], [-1.231, 4.092, 11.308], [-12.638, 4.092, 11.308], [-7.324, 1.236, 11.308], [-1.621, 1.236, 11.308], [-13.027, 1.236, 11.308], [-11.406, 0.0, 11.568], [-5.703, 0.0, 11.568], [0.0, 0.0, 11.568], [-8.555, 2.857, 11.568], [-2.852, 2.857, 11.568], [-14.258, 2.857, 11.568], [-10.17, 1.616, 11.854], [-4.467, 1.616, 11.854], [-15.873, 1.616, 11.854], [-9.791, 4.473, 11.854], [-4.088, 4.473, 11.854], [-15.494, 4.473, 11.854], [-8.595, 0.152, 13.569], [-2.874, 0.156, 13.574], [-14.297, 0.153, 13.57], [-11.371, 3.009, 13.572], [-5.662, 3.012, 13.567], [-17.083, 3.014, 13.576], [-8.174, 2.783, 13.612], [-2.479, 2.787, 13.616], [-13.874, 2.789, 13.608], [-6.091, 5.643, 13.606], [-0.37, 5.64, 13.617], [-11.782, 5.638, 13.613], [-9.781, 4.483, 15.376], [-4.082, 4.491, 15.353], [-15.478, 4.493, 15.383], [-10.174, 1.625, 15.372], [-4.481, 1.638, 15.376], [-15.879, 1.637, 15.354], [-8.551, 2.857, 15.619], [-2.857, 2.871, 15.634], [-14.257, 2.86, 15.612], [-11.409, -0.0, 15.622], [-5.702, 0.004, 15.605], [0.009, 0.015, 15.634], [-7.302, 1.259, 15.964], [-1.601, 1.274, 15.952], [-13.008, 1.258, 15.954], [-6.952, 4.118, 15.958], [-1.249, 4.13, 15.956], [-12.652, 4.11, 15.958], [-8.521, 5.548, 17.625], [-2.778, 5.574, 17.637], [-14.211, 5.554, 17.64], [-5.748, 2.699, 17.635], [-0.06, 2.722, 17.646], [-11.446, 2.69, 17.633], [-8.94, 2.928, 17.682], [-3.277, 2.962, 17.698], [-14.658, 2.91, 17.665], [-11.011, 0.071, 17.679], [-5.295, 0.054, 17.654], [-16.688, 0.106, 17.695], [-6.931, 4.064, 19.469], [-1.289, 4.171, 19.328], [-12.62, 4.096, 19.425], [-7.336, 1.218, 19.458], [-1.565, 1.314, 19.327], [-13.025, 1.21, 19.441], [-11.351, 5.705, 19.683], [-5.665, 5.687, 19.616], [-17.126, 5.717, 19.698], [-8.624, 2.838, 19.682], [-2.836, 2.86, 19.703], [-14.27, 2.834, 19.633], [-10.316, 1.745, 20.02], [-4.553, 1.66, 20.007], [-15.848, 1.62, 20.163], [-9.624, 4.628, 20.014], [-4.115, 4.475, 20.175], [-15.422, 4.51, 20.012], [-2.269, 8.51, 22.815], [-0.695, 5.651, 22.792], [-5.703, 8.596, 21.829], [-3.983, 5.682, 22.567], [-9.081, 8.454, 22.989], [-8.034, 5.622, 21.804], [-12.208, 8.491, 22.036], [-11.07, 5.616, 23.017], [-16.096, 8.537, 22.507], [-14.356, 5.731, 21.864], [-2.328, 6.456, 25.66], [-0.627, 9.318, 25.657], [-5.775, 6.473, 25.42], [-4.048, 9.295, 25.531], [-9.148, 6.394, 25.646], [-7.402, 9.332, 25.629], [-12.688, 6.492, 25.646], [-10.938, 9.263, 25.661], [-16.03, 6.452, 25.515], [-14.314, 9.344, 25.403], [-2.32, 10.024, 28.472], [-0.609, 7.167, 28.472], [-5.742, 10.024, 28.472], [-4.031, 7.167, 28.472], [-9.164, 10.024, 28.472], [-7.453, 7.167, 28.472], [-12.586, 10.024, 28.472], [-10.875, 7.167, 28.472], [-16.008, 10.024, 28.472], [-14.297, 7.167, 28.472], [-2.32, 6.215, 31.23], [-0.609, 9.072, 31.23], [-5.742, 6.215, 31.23], [-4.031, 9.072, 31.23], [-9.164, 6.215, 31.23], [-7.453, 9.072, 31.23], [-12.586, 6.215, 31.23], [-10.875, 9.072, 31.23], [-16.008, 6.215, 31.23], [-14.297, 9.072, 31.23]]}, "structure_relaxed_by_DFT": {"cell_angstrom": [[0.0, 5.713, 0.0], [-17.11, 0.0, 0.0], [0.0, 0.0, 36.73]], "elements": ["Sr", "Sr", "Sr", "Sr", "Sr", "Sr", "O", "O", "O", "O", "O", "O", "O", "O", "O", "O", "O", "O", "Sn", "Sn", "Sn", "Sn", "Sn", "Sn", "O", "O", "O", "O", "O", "O", "Sr", "Sr", "Sr", "Sr", "Sr", "Sr", "O", "O", "O", "O", "O", "O", "O", "O", "O", "O", "O", "O", "Sn", "Sn", "Sn", "Sn", "Sn", "Sn", "O", "O", "O", "O", "O", "O", "Sr", "Sr", "Sr", "Sr", "Sr", "Sr", "O", "O", "O", "O", "O", "O", "O", "O", "O", "O", "O", "O", "Sn", "Sn", "Sn", "Sn", "Sn", "Sn", "O", "O", "O", "O", "O", "O", "Sr", "Sr", "Sr", "Sr", "Sr", "Sr", "O", "O", "O", "O", "O", "O", "O", "O", "O", "O", "O", "O", "Sn", "Sn", "Sn", "Sn", "Sn", "Sn", "O", "O", "O", "O", "O", "O", "Tl", "Tl", "Tl", "Tl", "Tl", "Tl", "Tl", "Tl", "Tl", "Tl", "Tl", "Tl", "Tl", "Tl", "Tl", "Tl", "Tl", "Tl", "Tl", "Tl", "Tl", "Tl", "Tl", "Tl", "Tl", "Tl", "Tl", "Tl", "Tl", "Tl", "Tl", "Tl", "Tl", "Tl", "Tl", "Tl", "Tl", "Tl", "Tl", "Tl"], "positions_angstrom": [[-8.466, 0.195, 5.661], [-2.762, 0.195, 5.661], [-14.169, 0.195, 5.661], [-11.498, 3.051, 5.661], [-5.795, 3.051, 5.661], [-0.092, 3.051, 5.661], [-8.262, 2.762, 5.5], [-2.559, 2.762, 5.5], [-13.966, 2.762, 5.5], [-5.998, 5.619, 5.5], [-0.295, 5.619, 5.5], [-11.702, 5.619, 5.5], [-9.72, 4.556, 7.308], [-4.016, 4.556, 7.308], [-15.423, 4.556, 7.308], [-10.244, 1.699, 7.308], [-4.541, 1.699, 7.308], [-15.948, 1.699, 7.308], [-8.565, 2.872, 7.51], [-2.862, 2.872, 7.51], [-14.268, 2.872, 7.51], [-11.398, 0.015, 7.51], [-5.695, 0.015, 7.51], [-17.102, 0.015, 7.51], [-7.375, 1.195, 7.791], [-1.671, 1.195, 7.791], [-13.078, 1.195, 7.791], [-6.886, 4.052, 7.792], [-1.183, 4.052, 7.792], [-12.589, 4.052, 7.792], [-8.532, 5.556, 9.565], [-2.829, 5.556, 9.565], [-14.235, 5.556, 9.565], [-5.727, 2.699, 9.565], [-0.024, 2.699, 9.565], [-11.43, 2.699, 9.565], [-8.915, 2.936, 9.552], [-3.212, 2.936, 9.552], [-14.618, 2.936, 9.552], [-11.048, 0.08, 9.552], [-5.344, 0.08, 9.552], [-16.751, 0.08, 9.552], [-6.934, 4.092, 11.308], [-1.231, 4.092, 11.308], [-12.638, 4.092, 11.308], [-7.324, 1.236, 11.308], [-1.621, 1.236, 11.308], [-13.027, 1.236, 11.308], [-11.406, 0.0, 11.568], [-5.703, 0.0, 11.568], [0.0, 0.0, 11.568], [-8.555, 2.857, 11.568], [-2.852, 2.857, 11.568], [-14.258, 2.857, 11.568], [-10.17, 1.616, 11.854], [-4.467, 1.616, 11.854], [-15.873, 1.616, 11.854], [-9.791, 4.473, 11.854], [-4.088, 4.473, 11.854], [-15.494, 4.473, 11.854], [-8.586, 0.154, 13.577], [-2.872, 0.154, 13.589], [-14.294, 0.152, 13.585], [-11.379, 3.01, 13.578], [-5.668, 3.008, 13.583], [-17.088, 3.011, 13.589], [-8.17, 2.782, 13.588], [-2.48, 2.786, 13.597], [-13.875, 2.787, 13.59], [-6.089, 5.644, 13.588], [-0.372, 5.643, 13.597], [-11.791, 5.64, 13.59], [-9.796, 4.472, 15.311], [-4.098, 4.474, 15.311], [-15.496, 4.473, 15.337], [-10.166, 1.614, 15.31], [-4.466, 1.615, 15.336], [-15.865, 1.618, 15.314], [-8.561, 2.858, 15.596], [-2.858, 2.867, 15.619], [-14.259, 2.858, 15.598], [-11.402, 0.002, 15.601], [-5.704, 0.001, 15.594], [0.007, 0.011, 15.62], [-7.308, 1.256, 15.905], [-1.605, 1.263, 15.906], [-13.007, 1.254, 15.905], [-6.956, 4.111, 15.902], [-1.247, 4.12, 15.905], [-12.653, 4.112, 15.907], [-8.504, 5.549, 17.612], [-2.811, 5.577, 17.634], [-14.211, 5.554, 17.633], [-5.748, 2.697, 17.626], [-0.043, 2.721, 17.636], [-11.463, 2.692, 17.619], [-8.974, 2.938, 17.616], [-3.277, 2.961, 17.64], [-14.639, 2.913, 17.626], [-10.988, 0.083, 17.623], [-5.326, 0.053, 17.621], [-16.685, 0.103, 17.643], [-6.954, 4.074, 19.359], [-1.294, 4.171, 19.253], [-12.616, 4.126, 19.36], [-7.352, 1.259, 19.371], [-1.563, 1.316, 19.251], [-13.006, 1.224, 19.357], [-11.34, 5.719, 19.632], [-5.703, 5.698, 19.603], [-17.137, 5.714, 19.65], [-8.628, 2.858, 19.618], [-2.833, 2.857, 19.651], [-14.252, 2.844, 19.609], [-10.318, 1.771, 19.974], [-4.543, 1.674, 19.913], [-15.864, 1.632, 20.06], [-9.629, 4.636, 19.964], [-4.096, 4.493, 20.054], [-15.434, 4.52, 19.928], [-2.3, 8.585, 22.671], [-0.684, 5.732, 22.645], [-5.703, 8.574, 21.789], [-3.94, 5.693, 22.343], [-9.163, 8.476, 22.773], [-7.869, 5.628, 21.859], [-12.259, 8.512, 21.975], [-10.942, 5.644, 22.806], [-16.146, 8.567, 22.301], [-14.343, 5.732, 21.82], [-2.351, 6.211, 25.425], [-0.601, 9.068, 25.424], [-5.774, 6.233, 25.211], [-4.1, 9.054, 25.323], [-9.089, 6.184, 25.414], [-7.397, 9.097, 25.428], [-12.688, 6.239, 25.446], [-10.978, 9.039, 25.42], [-15.98, 6.199, 25.309], [-14.3, 9.087, 25.187], [-2.324, 10.105, 28.211], [-0.613, 7.248, 28.211], [-5.746, 10.105, 28.211], [-4.035, 7.248, 28.211], [-9.168, 10.105, 28.211], [-7.457, 7.248, 28.211], [-12.59, 10.105, 28.211], [-10.879, 7.248, 28.211], [-16.012, 10.105, 28.211], [-14.301, 7.248, 28.211], [-2.324, 6.296, 30.969], [-0.613, 9.153, 30.969], [-5.746, 6.296, 30.969], [-4.035, 9.153, 30.969], [-9.168, 6.296, 30.969], [-7.457, 9.153, 30.969], [-12.59, 6.296, 30.969], [-10.879, 9.153, 30.969], [-16.012, 6.296, 30.969], [-14.301, 9.153, 30.969]]}, "work_of_adhesion_is_capped": "The calculated work to part is larger than the metal's own work of cohesion, so the work of adhesion is the latter. The work to part is the interface's, and a margin of under about 0.1 J/m² doesn't settle which would break first.", "run_times": ["search of a film's placings with PET-MAD (160 atoms): 144 s on 16 vCPUs (AMD EPYC).", "r²SCAN+rVV10 relaxation of a slab, 5 runs (40 to 160 atoms): 106 to 666 s each on 16 vCPUs (AMD EPYC, Intel Xeon).", "r²SCAN+rVV10 levels of a slab (160 atoms): 242 s on 16 vCPUs (AMD EPYC)."]}